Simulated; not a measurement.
{"formula": "CoCrN2", "space_group": "I-42d", "property": "plasma frequency and Fermi velocity", "method": {"name": "r²SCAN", "program": "The DFT code and BoltzTraP2 26.3.1", "known_error": "In our tests on 28 metals, its plasma frequencies missed the measured ones by 13% in the median and were mostly too high, most of all in the magnets Fe and FeSn, at 1.7 and 2.6 times the measured."}, "notes": ["BoltzTraP2 interpolated the bands from 1590 irreducible k-points. The sums over the Fermi surface are at 300 K, without spin–orbit coupling. The plasma frequency is Drude's, unscreened. All electrons are taken to have one mean free path λ, which isn't calculated. Correlations that make electrons heavier are left out.", "These are the figures of the magnetic order that is given, and can change much with that order.", "The remaining notes are on the crystal's structure and ground state.", "r²SCAN can give a metal moments that are too large, or that the real one lacks, and can choose the wrong order.", "r²SCAN puts the magnetic metals Cr, Fe and Co too low in energy beside many of their compounds, so this crystal's energy above the hull may be too high."], "caution": "Some of these results are doubtful; see the notes after them.", "values": {"plasma_frequency_eV": 0.72, "rms_fermi_velocity_1e5_m_per_s": 1.7, "resistivity_times_mean_free_path_1e-16_ohm_m2": 166, "lowest_plasma_frequency_eV": 0.71, "highest_plasma_frequency_eV": 0.73, "resistivity_times_mean_free_path_along_best_axis_1e-16_ohm_m2": 166, "resistivity_times_mean_free_path_along_worst_axis_1e-16_ohm_m2": 168, "spin_polarisation_of_current_percent": 1}, "structure": {"cell": {"a": 4.368, "c": 8.703}, "sites": [["Co", "4a", 0, 0, 0], ["Cr", "4b", 0, 0, 0.5], ["N", "8d", 0.2703, 0.25, 0.125]], "relaxed_in": "r²SCAN", "starting_structure": "a calculated one from the Alexandria database"}, "ground_state": {"method": "r²SCAN", "program": "dft", "energy_above_hull_meV_per_atom": 78, "magnetic_order": "ferrimagnetic"}, "notes_on_the_results": {"notes": ["The plasma frequency is 0.73 eV in the ab plane and 0.71 along c, with a root mean square of 0.72.", "The resistivity times λ is 166 × 10⁻¹⁶ Ω m² in the ab plane and 168 along c, with a harmonic mean of 166.", "The mean plasma frequency is 0.51 eV for the majority spin and 0.51 eV for the minority spin, which add in squares. In these sums the two spins have 0.03 and 0.04 states per eV and atom, with root-mean-square velocities of 1.83 and 1.58 × 10⁵ m/s. With one relaxation time, the current's spin polarisation is 1%, in favour of the majority spin.", "In this method it has few carriers, whose number rests on a slight overlap of the bands, so these figures are only rough.", "The remaining notes are on the crystal's structure and ground state.", "The ground state's bands, in r²SCAN, touch or overlap only slightly, and that functional can close a real gap."]}, "run_times": {"this_property": ["r²SCAN single point with band energies, 6 runs (8 atoms, 1,024 k-points, spin-polarised): from 10 s (bands at 89 k-points) to 25 s (bands at 795 k-points) on 16 vCPUs (AMD EPYC), summing to 1.9 min.", "BoltzTraP2, band interpolation and Boltzmann transport, 3 runs (8 atoms, 11 bands): from 6 s (89 irreducible k-points) to 23 s (1,590 irreducible k-points) on 4 vCPUs (AMD EPYC), summing to 35 s.", "Together these used 32 vCPU-minutes."]}}